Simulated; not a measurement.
{"formula": "TlAgCu2Br4", "space_group": "I222", "property": "band gap", "method": {"name": "HSE06, without phonons or spin–orbit coupling, but for the values that name the coupling", "program": "dft", "known_error": "In our tests on ten halides of Tl or Pb, HSE06 without spin–orbit coupling missed the measured gap by 0.3 eV on average, either way."}, "notes": ["HSE06's band edges were sought on its k-mesh, at points where the ground state's bands lie at or near their edges, and where its own levels pointed to a narrower gap. So a place that symmetry doesn't fix is usually taken from those bands, and is only rough.", "The change that spin–orbit coupling makes to the gap is from HSE06 made self-consistent with it.", "In our tests on five halides of Tl or Pb, HSE06's gap with the coupling was 0.4 to 1.0 eV narrower than the measured one.", "Coordinates of k are in the reciprocal axes of the conventional cell.", "The remaining notes are on the crystal's structure and ground state.", "r²SCAN binds monovalent Cu in halides too weakly against divalent Cu and the metal, by 0.3 to 0.5 eV for each Cu atom in our tests against measurement. So it makes the real CuCl, CuBr and CuI unstable, and halides with less Cu too stable."], "values": {"band_gap_eV": 3.32, "gap_type": "indirect", "valence_top_at": "zone-boundary point k = (0, 0, 1)", "conduction_bottom_at": "Γ", "least_direct_gap_eV": 3.67, "least_direct_gap_at": "near k = (0.8, 0, 0)", "band_gap_with_spin_orbit_eV": 2.94, "least_direct_gap_with_spin_orbit_eV": 3.01}, "structure": {"cell": {"a": 7.019, "b": 7.849, "c": 7.921}, "sites": [["Tl", "2a", 0, 0, 0], ["Ag", "2c", 0, 0, 0.5], ["Cu", "4j", 0, 0.5, 0.1603], ["Br", "8k", 0.248, 0.3155, 0.8147]], "relaxed_in": "r²SCAN+rVV10", "starting_structure": "a calculated one from the Alexandria database"}, "ground_state": {"method": "r²SCAN+rVV10", "program": "dft", "energy_above_hull_meV_per_atom": 57, "band_gap_eV": 2.18, "band_gap_with_spin_orbit_eV": 1.98, "magnetic_order": "none"}, "run_times": {"this_property": ["HSE06 single point with band energies, 2 runs (8 atoms): 10 s (3×3×3 k-mesh, bands at 2 k-points) and 25 s (45 k-points, bands at 8 k-points) on 16 vCPUs.", "HSE06+SOC single point with band energies (8 atoms, 3×3×3 k-mesh, bands at 2 k-points): 3.5 min on 16 vCPUs (Intel Xeon).", "Together these used 66 vCPU-minutes."]}}